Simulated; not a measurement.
{"formula": "Cm2SnI2", "space_group": "P-3m1", "property": "refractive index and optical absorption", "method": {"name": "r²SCAN+rVV10 by independent particles, moved to HSE06's gap, without excitons, local fields, phonons or spin–orbit coupling", "program": "dft", "known_error": "We have no test on magnets, and in our tests on 54 other crystals with direct gaps over 1.2 eV, it missed the refractive index measured below the gap by 3% on average."}, "notes": ["The onsets share the error of HSE06's gap. We have no test on such magnets, and in our tests on four magnetic dioxides of actinides HSE06 missed the measured gap by 0.3 eV on average.", "The remaining notes are on the crystal's structure and ground state.", "Nearly all the compounds of Cm from which the hull is built are copies of like elements' compounds, so a missing competing phase is likelier than usual.", "r²SCAN+rVV10 can choose the wrong magnetic order, or give one to a crystal that really has none."], "caution": "Some of these results are doubtful; see the notes after them.", "values": {"refractive_index_at_long_wavelengths": 3.81, "electronic_permittivity": 14.5, "refractive_index_at_589_nm": 2.33, "refractive_index_at_589_nm_by_polarisation": {"across c": 1.88, "along c": 3.09}, "birefringence_at_long_wavelengths": 1.282, "birefringence_at_589_nm": 1.324, "abbe_number": null, "onset_of_direct_absorption_at_1_per_μm_eV": 0.6, "onset_above_band_gap_eV": 0.28, "onset_of_direct_absorption_at_10_per_μm_eV": 0.72, "direct_absorption_at_589_nm_per_μm": 25, "efficiency_of_an_ideal_solar_cell_0.5_μm_thick_by_direct_absorption_percent": 5.1}, "structure": {"cell": {"a": 4.455, "c": 10.741}, "sites": [["Cm", "2d", "1/3", "2/3", 0.1606], ["Sn", "1a", 0, 0, 0], ["I", "2d", "1/3", "2/3", 0.6582]], "relaxed_in": "r²SCAN+rVV10", "starting_structure": "a guess, made by putting other elements into another crystal's structure, with its cell estimated from like compounds, by learned potentials and a fit to DFT's volumes"}, "ground_state": {"method": "r²SCAN+rVV10", "program": "dft", "energy_above_hull_meV_per_atom": 5, "magnetic_order": "antiferromagnetic"}, "notes_on_the_results": {"notes": ["Every transition is moved up by 0.09 eV, which makes the least direct gap 0.31 eV, as in HSE06. That is also its band gap.", "The transition across r²SCAN+rVV10's least direct gap is forbidden or nearly so: its Kane energy 2|p|²/m is under 0.01 eV. The first transition at that point whose mean Kane energy is 1 eV or more lies 0.29 eV higher.", "Some polarisation reaches 1 per μm at 0.57 eV, and at 1.18 eV all of them do, a spread of 0.61 eV. By axis, it is first reached at 0.59 eV across c and 1.18 eV along c.", "Up to 7 eV, the mean ε₂, smoothed by 0.1 eV, has peaks of 14 at 0.9 eV, 7.2 at 1.9 eV, 8.4 at 4.7 eV and 7.7 at 5.9 eV.", "Light of 589 nm lies above the direct gap, so the index there is the real part of a complex one, which we haven't tested and which can change fast with the wavelength. The mean index doesn't rise from 656 nm to 486, where it is 2.96 and 2.28, so it has no Abbe number.", "Sunlight (AM1.5G) offers 68.8 mA/cm² above the band gap of 0.31 eV, of which a film 500 nm thick on a mirror, with no reflection at its front, absorbs 63.6. With only the radiative loss of a perfect absorber with that gap, a film's efficiency would be 5.1%.", "In a magnet one shift for all transitions is crude, and those within an ion's own shell, which colour many such crystals, are missing. Its magnetic order, with its orbitals, has less symmetry than the given structure, and so adds to any difference between polarisations. Domains, or warmth, would average that part out. Local fields would lower the index and the absorption most for light polarised perpendicular to its layers. In our tests on four layered semiconductors, that index less the one within the layers was 0.2 to 0.6 too high, so a large birefringence may be half the real one, and a small one many times too small or of the wrong sign. If p, d or f levels of Cm and I form a band edge, spin–orbit coupling mixes them, which can brighten a weak or forbidden transition, though not one that parity forbids, and can shrink the spread between polarisations. r²SCAN+rVV10 misplaces the f levels of Cm, so the transitions from or to them are unreliable.", "The order of its spins splits polarisations that the given structure makes alike, so the spread of the onsets is unsure, and the birefringence may owe something to that order.", "Where absorption is strong near so narrow a direct gap, a small error in that gap changes the index greatly, even at long wavelengths. So the index, the permittivity and any birefringence may be far off.", "The remaining notes are on the crystal's structure and ground state.", "In r²SCAN+rVV10, a gap as narrow as this crystal's is often half the real one, or less."]}, "run_times": {"this_property": ["HSE06 single point with band energies, 4 runs (10 atoms, 30 k-points, spin-polarised): from 4.6 min (bands at 4 k-points) to 9.7 min (bands at 8 k-points) on 16 vCPUs (Intel Xeon), summing to 28 min.", "PBEsol+U single point, 2 runs (10 atoms, 8 k-points, spin-polarised): 17 to 23 s each on 4 vCPUs (Intel Xeon).", "PBEsol+U search for the lowest filling of the orbitals (10 atoms, 8 k-points, spin-polarised, light settings): 34 s on 4 vCPUs (Intel Xeon).", "r²SCAN+rVV10 single point with independent-particle optics, 2 runs (10 atoms, 288 k-points, spin-polarised): 2.2 min (1 k-point for the optics, 63 empty bands) and 69 min (111 empty bands, k·p interpolation between the k-points) on 16 vCPUs (Intel Xeon).", "Together these used 26 vCPU-hours."]}}